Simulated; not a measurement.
{"formula": "BaSrCo2O6", "space_group": "P-6m2", "property": "phonon spectrum", "method": {"name": "harmonic phonons by finite displacements in r²SCAN+U", "program": "Our DFT code for the forces and phonopy 4.13 for the interpolation, with our own scripts for the force constants and sums", "known_error": "In our tests of r²SCAN, 11 of 136 crystals with a measured structure had an imaginary mode, and in 7 crystals whose lowest mode was at 20i to 73i cm⁻¹, VASP's lay within 9 cm⁻¹ of it."}, "notes": ["The force constants are from frozen waves at 6 distinct wavevectors, on a superlattice that is at least 9 Å across.", "Its magnetic state has less symmetry than its space group, as has any distortion that comes with it, which can split modes, and where it makes two kinds of one named point, the softer is listed.", "The LO–TO splitting is from Born charges and ε∞ found by perturbation theory in our DFT code with PBEsol+U, on the crystal as relaxed in PBEsol+U, with a U of 3.32 eV on Co, so the longitudinal modes and the highest frequency are less sure than the rest.", "The optical frequencies at Γ are without the shift of the longitudinal modes.", "The zone's boundary is listed only where a wave doubles the cell.", "The dispersion's lines are in the reciprocal axes of the conventional cell, and run from Γ up to the wave that doubles the primitive cell. A point with * is interpolated, which is least sure for the lowest branches, and can make a real mode imaginary. At ζ = 0 the longitudinal modes have their shift for that direction. On a superlattice under 10 Å across, a low mode with * can be off by half or more, as one was in our test of HfVGe. The moments make some equivalent directions unlike. Each line is only one of those, and its indices don't say which.", "A negative frequency is an imaginary one.", "The remaining notes are on the crystal's structure and ground state.", "In our tests on oxides, the gap in r²SCAN with a U missed measured ones by 0.5 eV on average, and was about as often too wide as too narrow.", "r²SCAN+U can choose the wrong magnetic order, or give one to a crystal that really has none."], "caution": "Some of these results are doubtful; see the notes after them.", "values": {"has_imaginary_modes": true, "most_imaginary_frequency_cm-1": -147, "most_imaginary_at": "M", "highest_frequency_cm-1": 693, "optical_frequencies_at_gamma_cm-1": [-133, -35, 83, 108, 114, 132, 144, 148, 267, 308, 309, 321, 341, 354, 422, 425, 426, 454, 462, 472, 484, 534, 545, 604, 636, 653, 668], "highest_longitudinal_frequency_at_gamma_cm-1": 680, "frequencies_at_zone_boundary_cm-1": {"M": [-147, -43, 24, 65, 75, 94, 103, 145, 165, 169, 174, 271, 311, 313, 342, 346, 384, 417, 428, 433, 451, 455, 463, 484, 542, 562, 620, 636, 656, 672], "L": [25, 59, 86, 101, 103, 126, 140, 163, 174, 189, 210, 258, 304, 308, 313, 342, 385, 418, 418, 441, 447, 473, 545, 558, 580, 588, 597, 607, 609, 623], "A": [55, 72, 75, 78, 80, 87, 121, 140, 164, 179, 183, 226, 286, 311, 320, 323, 387, 408, 417, 430, 432, 456, 543, 558, 572, 586, 597, 606, 651, 653]}, "dispersion_cm-1": {"(ζ, 0, 0)": {"ζ = 0": [-133, -35, 0, 0, 0, 83, 108, 126, 132, 144, 206, 267, 308, 309, 321, 341, 355, 422, 426, 426, 454, 462, 472, 486, 534, 545, 636, 651, 653, 668], "ζ = 1/4*": [-140, -38, 12, 55, 74, 93, 99, 115, 142, 160, 198, 269, 309, 311, 331, 343, 370, 420, 427, 430, 454, 462, 462, 484, 543, 546, 636, 640, 654, 669], "ζ = 1/2": [-147, -43, 24, 65, 75, 94, 103, 145, 165, 169, 174, 271, 311, 313, 342, 346, 384, 417, 428, 433, 451, 455, 463, 484, 542, 562, 620, 636, 656, 672]}, "(ζ, ζ, 0)": {"ζ = 0": [-133, -35, 0, 0, 0, 83, 109, 124, 132, 145, 206, 267, 308, 309, 321, 341, 355, 423, 426, 426, 454, 462, 472, 486, 534, 545, 624, 653, 663, 668], "ζ = 1/4*": [-139, -43, 36, 67, 80, 102, 110, 137, 153, 170, 182, 270, 312, 328, 342, 343, 374, 423, 428, 435, 457, 461, 473, 481, 542, 545, 621, 642, 655, 673], "ζ = 1/3*": [-137, -44, 43, 65, 75, 113, 118, 143, 154, 162, 184, 270, 313, 337, 342, 346, 372, 426, 428, 436, 459, 460, 478, 482, 541, 541, 617, 644, 655, 674], "ζ = 1/2": [-132, -43, 52, 66, 78, 95, 104, 148, 161, 167, 177, 269, 313, 337, 340, 343, 370, 422, 427, 441, 458, 460, 476, 494, 542, 548, 609, 623, 656, 693]}, "(0, 0, ζ)": {"ζ = 0": [-133, 0, 0, 0, 67, 90, 108, 114, 132, 144, 148, 267, 308, 309, 321, 341, 354, 422, 425, 438, 454, 472, 483, 534, 539, 580, 604, 636, 653, 668], "ζ = 1/4*": [-31, -18, 52, 52, 78, 108, 111, 139, 141, 167, 181, 211, 227, 308, 367, 385, 385, 395, 411, 426, 440, 451, 517, 534, 568, 589, 596, 623, 651, 661], "ζ = 1/2": [55, 72, 75, 78, 80, 87, 121, 140, 164, 179, 183, 226, 286, 311, 320, 323, 387, 408, 417, 430, 432, 456, 543, 558, 572, 586, 597, 606, 651, 653]}}, "density_of_states": {"bin_width_cm-1": 40, "percent_of_modes": [3, 7, 9, 8, 6, 4, 3, 2, 6, 7, 10, 7, 2, 7, 5, 7, 4, 0], "percent_imaginary": 2.2}, "mean_frequency_cm-1": null, "zero_point_energy_meV_per_atom": null, "vibrational_entropy_J_per_K_mol_atoms": null, "isochoric_heat_capacity_J_per_K_mol_atoms": null}, "structure": {"cell": {"a": 5.547, "c": 4.736}, "sites": [["Ba", "1a", 0, 0, 0], ["Sr", "1d", "1/3", "2/3", 0.5], ["Co", "2i", "2/3", "1/3", 0.2496], ["O", "3j", 0.5153, 0.4847, 0], ["O", "3k", 0.8172, 0.1828, 0.5]], "relaxed_in": "r²SCAN+U (U = 2.3 eV on Co)", "starting_structure": "a calculated one from the Materials Project"}, "ground_state": {"method": "r²SCAN+U", "program": "our DFT code", "energy_above_hull_meV_per_atom": 21, "magnetic_order": "ferromagnetic", "kind_of_order_is_decided_in_this_method": false}, "notes_on_the_results": {"notes": ["There are imaginary modes at 3 of the 6 wavevectors that were calculated. The lowest calculated mode is 147i cm⁻¹ at M. It has 100% of its kinetic energy on O, and moves the atoms mostly along c. O moves furthest. So the crystal would distort at 0 K, unless zero-point motion prevents it. Heat can make such a structure stable, which harmonic phonons can't show.", "The sums over the modes don't count as values, since they need every mode to be real. With every imaginary mode, which is 2.2% of all, taken as a real one of the same size, the sums over the zone give a mean frequency of 334 cm⁻¹, a zero-point energy of 62.1 meV per atom, and at 298 K an entropy of 22.9 and a heat capacity of 19.5 J/(K·mol of atoms).", "The forces are those of its calculated ferromagnetic order at 0 K.", "Its d or f orbitals are ordered, and how its modes split depends on which of their states the search found.", "The remaining notes are on the crystal's structure and ground state.", "The magnetic order is undecided, since the lowest states are too close to rank with confidence."]}, "run_times": {"this_property": ["Our DFT code, r²SCAN+U single point (10 atoms, 256 k-points, spin-polarised): 46 s on 4 vCPUs (AMD EPYC).", "Our DFT code, r²SCAN+U single point, 82 runs (spin-polarised): from 23 s (10 atoms, 256 k-points) to 90 s (20 atoms, 128 k-points) on 16 vCPUs (AMD EPYC), summing to 72 min.", "Our DFT code, PBEsol+U single point, 5 runs (10 atoms, spin-polarised): from 6 s (48 k-points, light settings) to 18 s (384 k-points) on 4 vCPUs (AMD EPYC), summing to 57 s.", "Our DFT code, PBEsol+U search for the lowest filling of the orbitals, 2 runs (10 atoms, 3×3×3 k-mesh, spin-polarised, light settings): 7 to 47 s each on 4 vCPUs (AMD EPYC).", "Our DFT code, PBEsol+U relaxation (10 atoms, 126 k-points, spin-polarised, 7 steps): 28 s on 4 vCPUs (AMD EPYC).", "Our DFT code, PBEsol+U relaxation (10 atoms, 300 k-points, spin-polarised, 2 steps): 12 s on 16 vCPUs (AMD EPYC).", "Our DFT code, PBEsol+U single point with band energies (10 atoms, 300 k-points, bands at 188 k-points, spin-polarised): 18 s on 16 vCPUs (AMD EPYC).", "Our DFT code, PBEsol+U single point with band energies (10 atoms, 300 k-points, bands at 16 k-points, spin-polarised): 30 s on 4 vCPUs (AMD EPYC).", "Our DFT code, PBEsol+U DFPT permittivity and Born charges with their ground state (10 atoms, 300 k-points, 600-point k-mesh for the field's response in a reduced basis, 1,200-point k-mesh for the sum of the electric susceptibility, spin-polarised): 4.4 min on 16 vCPUs (AMD EPYC).", "phonopy, phonon spectrum and thermal properties from given force constants (10 atoms): 2 s on 4 vCPUs (Intel Xeon).", "phonopy, phonon density of states from given force constants (10 atoms): 2 s on 4 vCPUs (Intel Xeon).", "phonopy, phonon dispersion from given force constants (10 atoms): 1 s on 4 vCPUs (Intel Xeon).", "Together these used 21 vCPU-hours."]}}